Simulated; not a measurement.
{"material": "amorphous Hf₁O₁.₇₁N₀.₁₉ on GaSb", "family": "amorphous insulators on silicon, germanium and other cubic channels", "design": {"channel": "GaSb", "host": "Hf", "guest": "Hf", "share": 0.3, "nitrogen": 0.1}, "what": "one periodic stack of amorphous Hf₁O₁.₇₁N₀.₁₉ and GaSb(001), with two interfaces", "formula": "Ga48Hf53N12O100Sb40", "method": "A stack is periodic, with two abrupt interfaces on GaSb(001), and has no native oxide, interlayer, hydrogen or fixed charge. Both of the channel's faces end in Ga. The insulator has just enough extra anions to take the electrons of the faces' cut bonds. The insulator was melted and quenched between the faces by the learned potential PET-MAD, with every mass set to 25 u, under restraints that keep the channel whole, its back bonds free of anions, the anions apart and the film unpolarised. Then r²SCAN relaxed it for up to about eight steps at one k-point, with the channel's inner planes held, and lined up the two sides by the potentials at their atoms. The insulator's edges are medians over 6 cells of the glass alone, which PET-MAD quenched and r²SCAN relaxed. They are from PBE0 with 1/ε∞ of exact exchange, in one snapshot of PET-MAD's zero-point and 300 K vibrations. The channel's edges are HSE06's at r²SCAN's lattice, with the valence edge raised as spin–orbit coupling raises r²SCAN's. The code is our DFT code, but for the channel's lattice and spin–orbit shift and the glass's ε∞, which are VASP's.", "check_against_measurements": {"summary": "This method failed its check, against internal photoemission from one group on 12 channels and photoemission from seven groups on silicon. Between channels, a change in the insulator's conduction edge over the channel's valence edge was 0.68 eV off (root mean square), where 0.5 was allowed and predicting no change gives 0.70. A change of insulator was 0.69 eV off for electrons, against 0.64, and 0.87 for holes, against 0.92. Without silica, both were about twice as far off as predicting no change. Against internal photoemission, the conduction edges of insulators other than silica lay 0.5 eV too low on silicon, on average, and 0.5 eV too high on germanium. Barriers for holes were 0.7 eV too high on average, and Al₂O₃'s and HfO₂'s on silicon 0.9 to 2.3 eV too high. Nine of the alloy channels weren't compared, SiGe among them. The channel's gap, which the barrier for electrons subtracts, is unchecked, as are the density, the permittivity and the bonds.", "properties": {}}, "caveats": ["The potential feels no long-range field, and it sets where the ions near the interface end up, and so the interface's dipole. Melting eight pairs again in r²SCAN moved their mean barriers by up to 0.7 eV, and the standard errors leave that out.", "A stack has a gap if r²SCAN gives it over 0.3 eV at its one k-point. The others are averaged in, and the mean is unsound if they are the majority.", "By our own rule, a cell is partly crystallised if its cations' strongest Bragg peak is over half a perfect crystal's. Glassy ones have 0.15 to 0.4 of it, and some lie between.", "The hybrid's gaps of these glasses can miss those of real films by about 2 eV either way. Silica's is 9.9 eV against a measured 8.9 (Afanas'ev and Stesmans, 2000)."], "this_stack": {"electron_barrier_ev": 2.085, "hole_barrier_ev": 2.694, "r2scan_gap_at_one_k_point_ev": 1.006}, "mean_of_all_stacks": {"electron_barrier_ev": 2.028, "hole_barrier_ev": 2.752, "percent_with_a_gap": 90.0}, "partly_crystallised": false, "strongest_bragg_peak_of_the_cations": 0.217, "mean_atom_of_the_channel_faces": {"bonds_to_insulator_anions": 1.938, "bonds_to_insulator_cations": 0.062, "bonds_along_the_face": 0.0, "share_with_under_four_bonds": 0.062}, "largest_force_left_ev_angstrom": 0.072, "quench_ps": 13.8, "structure_from_learned_potential": {"lattice_angstrom": [[12.272, 0.0, 0.0], [0.0, 12.272, 0.0], [0.0, 0.0, 31.769]], "sites_fractional": [["Ga", 0.9967, 0.9836, 0.4752], ["Ga", 0.2895, 0.2902, 0.4876], ["Ga", 0.9808, 0.4614, 0.4753], ["Ga", 0.3285, 0.7783, 0.4917], ["Ga", 0.5042, 0.9761, 0.4889], ["Ga", 0.7597, 0.2634, 0.4689], ["Ga", 0.5026, 0.4907, 0.4841], ["Ga", 0.6895, 0.6799, 0.4951], ["Sb", 0.1366, 0.3681, 0.433], ["Sb", 0.3774, 0.1198, 0.4421], ["Sb", 0.1479, 0.8668, 0.4393], ["Sb", 0.3812, 0.6235, 0.4363], ["Sb", 0.6127, 0.3722, 0.4286], ["Sb", 0.877, 0.1174, 0.4304], ["Sb", 0.6259, 0.8537, 0.4386], ["Sb", 0.8704, 0.6287, 0.4422], ["Ga", 0.002, 0.2479, 0.3848], ["Ga", 0.2498, 0.0039, 0.3887], ["Ga", 0.0014, 0.7517, 0.3906], ["Ga", 0.2505, 0.5042, 0.3863], ["Ga", 0.4904, 0.2396, 0.3862], ["Ga", 0.7424, 0.9879, 0.3873], ["Ga", 0.5003, 0.7488, 0.3861], ["Ga", 0.7521, 0.5044, 0.3884], ["Sb", 0.125, 0.125, 0.338], ["Sb", 0.375, 0.375, 0.338], ["Sb", 0.125, 0.625, 0.338], ["Sb", 0.375, 0.875, 0.338], ["Sb", 0.625, 0.125, 0.338], ["Sb", 0.875, 0.375, 0.338], ["Sb", 0.625, 0.625, 0.338], ["Sb", 0.875, 0.875, 0.338], ["Ga", 0.0, 0.0, 0.2897], ["Ga", 0.25, 0.25, 0.2897], ["Ga", 0.0, 0.5, 0.2897], ["Ga", 0.25, 0.75, 0.2897], ["Ga", 0.5, 0.0, 0.2897], ["Ga", 0.75, 0.25, 0.2897], ["Ga", 0.5, 0.5, 0.2897], ["Ga", 0.75, 0.75, 0.2897], ["Sb", 0.125, 0.375, 0.2414], ["Sb", 0.375, 0.125, 0.2414], ["Sb", 0.125, 0.875, 0.2414], ["Sb", 0.375, 0.625, 0.2414], ["Sb", 0.625, 0.375, 0.2414], ["Sb", 0.875, 0.125, 0.2414], ["Sb", 0.625, 0.875, 0.2414], ["Sb", 0.875, 0.625, 0.2414], ["Ga", 0.0, 0.25, 0.1931], ["Ga", 0.25, 0.0, 0.1931], ["Ga", 0.0, 0.75, 0.1931], ["Ga", 0.25, 0.5, 0.1931], ["Ga", 0.5, 0.25, 0.1931], ["Ga", 0.75, 0.0, 0.1931], ["Ga", 0.5, 0.75, 0.1931], ["Ga", 0.75, 0.5, 0.1931], ["Sb", 0.125, 0.125, 0.1449], ["Sb", 0.375, 0.375, 0.1449], ["Sb", 0.125, 0.625, 0.1449], ["Sb", 0.375, 0.875, 0.1449], ["Sb", 0.625, 0.125, 0.1449], ["Sb", 0.875, 0.375, 0.1449], ["Sb", 0.625, 0.625, 0.1449], ["Sb", 0.875, 0.875, 0.1449], ["Ga", 0.0037, 0.0003, 0.094], ["Ga", 0.2488, 0.2557, 0.0947], ["Ga", 0.9953, 0.4999, 0.0954], ["Ga", 0.2514, 0.7536, 0.0964], ["Ga", 0.4949, 0.0034, 0.0959], ["Ga", 0.7508, 0.2556, 0.0938], ["Ga", 0.4978, 0.4967, 0.0951], ["Ga", 0.7517, 0.7536, 0.0977], ["Sb", 0.1267, 0.3836, 0.0438], ["Sb", 0.3777, 0.1354, 0.044], ["Sb", 0.1466, 0.8902, 0.0456], ["Sb", 0.3687, 0.6243, 0.0484], ["Sb", 0.6293, 0.3868, 0.0439], ["Sb", 0.8889, 0.1373, 0.0447], ["Sb", 0.627, 0.8812, 0.0504], ["Sb", 0.8731, 0.632, 0.0491], ["Ga", 0.0437, 0.233, 0.9906], ["Ga", 0.2453, 0.0389, 0.9882], ["Ga", 0.0222, 0.7474, 0.0083], ["Ga", 0.2149, 0.546, 0.995], ["Ga", 0.5237, 0.2427, 0.9967], ["Ga", 0.7282, 0.035, 0.0067], ["Ga", 0.5237, 0.7287, 0.0078], ["Ga", 0.7218, 0.5485, 0.9966], ["O", 0.334, 0.3189, 0.6254], ["O", 0.0206, 0.1506, 0.551], ["O", 0.1772, 0.8758, 0.6059], ["O", 0.0907, 0.8885, 0.7946], ["O", 0.0326, 0.1897, 0.8444], ["Hf", 0.8027, 0.4067, 0.8111], ["O", 0.6796, 0.5155, 0.6523], ["O", 0.0602, 0.3039, 0.7169], ["O", 0.5595, 0.0225, 0.9085], ["O", 0.0189, 0.3146, 0.9387], ["O", 0.5872, 0.7176, 0.7816], ["O", 0.1463, 0.913, 0.6855], ["O", 0.209, 0.5101, 0.5752], ["Hf", 0.8558, 0.3835, 0.9206], ["Hf", 0.0304, 0.7465, 0.7682], ["O", 0.6903, 0.3375, 0.9288], ["O", 0.9706, 0.4213, 0.7968], ["O", 0.2371, 0.7551, 0.5376], ["O", 0.7498, 0.5888, 0.8073], ["Hf", 0.067, 0.2936, 0.5681], ["O", 0.0002, 0.7309, 0.7075], ["Hf", 0.4738, 0.0459, 0.6284], ["O", 0.659, 0.2933, 0.6721], ["O", 0.533, 0.6572, 0.692], ["Hf", 0.6286, 0.5282, 0.5828], ["Hf", 0.1959, 0.6172, 0.7045], ["O", 0.9702, 0.0235, 0.8991], ["N", 0.4745, 0.47, 0.6002], ["O", 0.048, 0.0615, 0.63], ["Hf", 0.1469, 0.3965, 0.908], ["Hf", 0.8175, 0.6825, 0.8628], ["Hf", 0.3305, 0.1416, 0.7241], ["O", 0.2698, 0.0047, 0.7598], ["Hf", 0.2848, 0.869, 0.7193], ["O", 0.2247, 0.2932, 0.5422], ["O", 0.3523, 0.886, 0.8472], ["Hf", 0.4346, 0.1205, 0.904], ["O", 0.7517, 0.7999, 0.8276], ["O", 0.3388, 0.6981, 0.6039], ["O", 0.9324, 0.0371, 0.8038], ["N", 0.7672, 0.2399, 0.8129], ["Hf", 0.8079, 0.3343, 0.6434], ["O", 0.2435, 0.4777, 0.9437], ["Hf", 0.6006, 0.1565, 0.7146], ["O", 0.3929, 0.3977, 0.5105], ["Hf", 0.195, 0.8548, 0.8443], ["Hf", 0.7414, 0.73, 0.7664], ["N", 0.4828, 0.1107, 0.7572], ["Hf", 0.6948, 0.6833, 0.6649], ["O", 0.1323, 0.6892, 0.6471], ["O", 0.8269, 0.4922, 0.962], ["O", 0.3273, 0.0297, 0.5959], ["Hf", 0.8859, 0.9902, 0.7462], ["O", 0.339, 0.7217, 0.6923], ["Hf", 0.6625, 0.4586, 0.7141], ["N", 0.6003, 0.5672, 0.519], ["O", 0.1926, 0.752, 0.7466], ["O", 0.8008, 0.5552, 0.5636], ["O", 0.6368, 0.1456, 0.9813], ["O", 0.3314, 0.5502, 0.7438], ["O", 0.3835, 0.1215, 0.8443], ["O", 0.6995, 0.8368, 0.6265], ["O", 0.5358, 0.1918, 0.5983], ["Hf", 0.5308, 0.6559, 0.9184], ["O", 0.2195, 0.4336, 0.8462], ["O", 0.3332, 0.0127, 0.9367], ["O", 0.4954, 0.4274, 0.6896], ["O", 0.081, 0.5755, 0.7586], ["O", 0.9591, 0.7531, 0.8949], ["Hf", 0.4509, 0.6789, 0.7483], ["Hf", 0.506, 0.3272, 0.6389], ["Hf", 0.3289, 0.8563, 0.5798], ["O", 0.4138, 0.8434, 0.7592], ["N", 0.423, 0.3362, 0.8075], ["Hf", 0.3703, 0.8477, 0.9145], ["Hf", 0.0268, 0.8223, 0.6577], ["N", 0.6045, 0.6275, 0.9748], ["O", 0.8419, 0.4711, 0.8697], ["O", 0.9509, 0.6615, 0.8172], ["O", 0.8447, 0.6818, 0.638], ["Hf", 0.8674, 0.1413, 0.8459], ["O", 0.2168, 0.1924, 0.7813], ["Hf", 0.4216, 0.4124, 0.749], ["Hf", 0.289, 0.2635, 0.8292], ["O", 0.941, 0.9453, 0.5244], ["O", 0.7062, 0.8187, 0.7085], ["O", 0.6049, 0.0353, 0.6681], ["Hf", 0.4295, 0.9848, 0.7982], ["Hf", 0.5914, 0.2589, 0.8095], ["Hf", 0.6506, 0.9001, 0.8671], ["O", 0.4218, 0.6247, 0.8133], ["O", 0.8742, 0.2009, 0.6673], ["O", 0.1156, 0.6556, 0.9735], ["O", 0.294, 0.5168, 0.6618], ["O", 0.4675, 0.2586, 0.9392], ["O", 0.7755, 0.0114, 0.9518], ["Hf", 0.5903, 0.8304, 0.5796], ["O", 0.888, 0.4376, 0.6764], ["Hf", 0.8674, 0.7148, 0.5793], ["Hf", 0.6948, 0.1397, 0.9195], ["O", 0.1019, 0.2937, 0.63], ["Hf", 0.6596, 0.135, 0.5601], ["O", 0.8816, 0.8331, 0.7632], ["O", 0.2261, 0.2467, 0.8905], ["Hf", 0.2113, 0.3608, 0.6707], ["Hf", 0.027, 0.174, 0.6809], ["Hf", 0.3305, 0.4103, 0.5717], ["Hf", 0.8865, 0.9027, 0.9258], ["Hf", 0.4237, 0.6101, 0.6452], ["O", 0.9057, 0.3202, 0.5919], ["Hf", 0.2055, 0.018, 0.6395], ["O", 0.7619, 0.8107, 0.9048], ["O", 0.4599, 0.8709, 0.6189], ["O", 0.5783, 0.6735, 0.6101], ["O", 0.4425, 0.7932, 0.9651], ["N", 0.4333, 0.8665, 0.525], ["Hf", 0.9425, 0.0221, 0.5788], ["Hf", 0.5834, 0.5652, 0.8256], ["Hf", 0.7403, 0.9429, 0.671], ["O", 0.7986, 0.4158, 0.7476], ["Hf", 0.167, 0.6633, 0.5849], ["O", 0.6013, 0.0803, 0.5076], ["Hf", 0.5606, 0.3696, 0.8954], ["O", 0.1339, 0.1252, 0.9635], ["O", 0.9997, 0.4164, 0.5321], ["N", 0.1764, 0.6721, 0.8454], ["O", 0.1963, 0.8276, 0.9074], ["O", 0.2044, 0.1574, 0.679], ["Hf", 0.0976, 0.6795, 0.9084], ["O", 0.8443, 0.39, 0.4805], ["O", 0.9523, 0.8468, 0.9754], ["O", 0.3117, 0.3126, 0.7194], ["O", 0.1086, 0.4836, 0.6886], ["N", 0.4789, 0.514, 0.8857], ["O", 0.7231, 0.7658, 0.5447], ["O", 0.8385, 0.2148, 0.904], ["O", 0.574, 0.2086, 0.8731], ["O", 0.4595, 0.1848, 0.6763], ["O", 0.5868, 0.9929, 0.583], ["O", 0.0234, 0.0773, 0.7331], ["N", 0.632, 0.405, 0.8357], ["Hf", 0.3267, 0.5752, 0.8583], ["O", 0.6598, 0.6317, 0.8786], ["O", 0.6976, 0.3747, 0.5905], ["O", 0.5746, 0.9558, 0.8171], ["Hf", 0.0654, 0.5393, 0.8263], ["O", 0.7397, 0.6124, 0.7211], ["O", 0.9013, 0.936, 0.6838], ["Hf", 0.1049, 0.0663, 0.7965], ["O", 0.3488, 0.9991, 0.6798], ["O", 0.5525, 0.5191, 0.7601], ["Hf", 0.8284, 0.3973, 0.5457], ["O", 0.7514, 0.0365, 0.8707], ["O", 0.7429, 0.0532, 0.7275], ["N", 0.0499, 0.5225, 0.8913], ["O", 0.5258, 0.8081, 0.8898], ["O", 0.5937, 0.307, 0.7476], ["Hf", 0.1039, 0.1154, 0.8947], ["O", 0.3558, 0.6811, 0.9049], ["O", 0.0151, 0.6691, 0.5649], ["O", 0.7931, 0.0716, 0.5896], ["N", 0.1715, 0.0217, 0.8525], ["O", 0.9374, 0.8616, 0.6039], ["Hf", 0.9799, 0.4404, 0.7287], ["O", 0.7454, 0.2509, 0.5268]]}, "structure_after_r2scan": {"lattice_angstrom": [[12.272, 0.0, 0.0], [0.0, 12.272, 0.0], [0.0, 0.0, 31.769]], "sites_fractional": [["Ga", 0.9949, 0.9835, 0.477], ["Ga", 0.2825, 0.2867, 0.4871], ["Ga", 0.9777, 0.4558, 0.4765], ["Ga", 0.3131, 0.7765, 0.4883], ["Ga", 0.4953, 0.9705, 0.4867], ["Ga", 0.756, 0.2617, 0.4678], ["Ga", 0.4983, 0.4869, 0.4833], ["Ga", 0.6871, 0.673, 0.4951], ["Sb", 0.1343, 0.3681, 0.433], ["Sb", 0.375, 0.1197, 0.4419], ["Sb", 0.1453, 0.8695, 0.4387], ["Sb", 0.3792, 0.622, 0.4361], ["Sb", 0.6108, 0.3711, 0.4279], ["Sb", 0.876, 0.1157, 0.431], ["Sb", 0.6247, 0.849, 0.4391], ["Sb", 0.8696, 0.6245, 0.4438], ["Ga", 0.0013, 0.2463, 0.3851], ["Ga", 0.2496, 0.0048, 0.3879], ["Ga", 0.9991, 0.7501, 0.3908], ["Ga", 0.2503, 0.5037, 0.3862], ["Ga", 0.4886, 0.2382, 0.3857], ["Ga", 0.7411, 0.9856, 0.3876], ["Ga", 0.4989, 0.7469, 0.3858], ["Ga", 0.7517, 0.5035, 0.3882], ["Sb", 0.125, 0.125, 0.338], ["Sb", 0.375, 0.375, 0.338], ["Sb", 0.125, 0.625, 0.338], ["Sb", 0.375, 0.875, 0.338], ["Sb", 0.625, 0.125, 0.338], ["Sb", 0.875, 0.375, 0.338], ["Sb", 0.625, 0.625, 0.338], ["Sb", 0.875, 0.875, 0.338], ["Ga", 0.0, 0.0, 0.2897], ["Ga", 0.25, 0.25, 0.2897], ["Ga", 0.0, 0.5, 0.2897], ["Ga", 0.25, 0.75, 0.2897], ["Ga", 0.5, 0.0, 0.2897], ["Ga", 0.75, 0.25, 0.2897], ["Ga", 0.5, 0.5, 0.2897], ["Ga", 0.75, 0.75, 0.2897], ["Sb", 0.125, 0.375, 0.2414], ["Sb", 0.375, 0.125, 0.2414], ["Sb", 0.125, 0.875, 0.2414], ["Sb", 0.375, 0.625, 0.2414], ["Sb", 0.625, 0.375, 0.2414], ["Sb", 0.875, 0.125, 0.2414], ["Sb", 0.625, 0.875, 0.2414], ["Sb", 0.875, 0.625, 0.2414], ["Ga", 0.0, 0.25, 0.1931], ["Ga", 0.25, 0.0, 0.1931], ["Ga", 0.0, 0.75, 0.1931], ["Ga", 0.25, 0.5, 0.1931], ["Ga", 0.5, 0.25, 0.1931], ["Ga", 0.75, 0.0, 0.1931], ["Ga", 0.5, 0.75, 0.1931], ["Ga", 0.75, 0.5, 0.1931], ["Sb", 0.125, 0.125, 0.1449], ["Sb", 0.375, 0.375, 0.1449], ["Sb", 0.125, 0.625, 0.1449], ["Sb", 0.375, 0.875, 0.1449], ["Sb", 0.625, 0.125, 0.1449], ["Sb", 0.875, 0.375, 0.1449], ["Sb", 0.625, 0.625, 0.1449], ["Sb", 0.875, 0.875, 0.1449], ["Ga", 0.0047, 0.9986, 0.0944], ["Ga", 0.25, 0.2548, 0.0949], ["Ga", 0.9953, 0.4992, 0.0957], ["Ga", 0.2532, 0.7512, 0.0962], ["Ga", 0.4949, 0.0018, 0.0962], ["Ga", 0.7509, 0.2551, 0.0942], ["Ga", 0.4977, 0.4948, 0.095], ["Ga", 0.7523, 0.7529, 0.0984], ["Sb", 0.1248, 0.379, 0.0444], ["Sb", 0.3751, 0.1303, 0.0442], ["Sb", 0.1445, 0.8856, 0.0455], ["Sb", 0.3662, 0.6186, 0.0474], ["Sb", 0.6292, 0.3835, 0.0439], ["Sb", 0.8867, 0.1334, 0.0454], ["Sb", 0.6239, 0.8757, 0.0509], ["Sb", 0.8698, 0.628, 0.0499], ["Ga", 0.0367, 0.2286, 0.9929], ["Ga", 0.24, 0.0335, 0.9893], ["Ga", 0.0197, 0.7409, 0.0096], ["Ga", 0.2107, 0.5361, 0.9941], ["Ga", 0.5237, 0.2351, 0.9983], ["Ga", 0.7285, 0.0269, 0.0087], ["Ga", 0.523, 0.7229, 0.008], ["Ga", 0.7214, 0.5422, 0.9959], ["O", 0.3278, 0.3088, 0.623], ["O", 0.0171, 0.1371, 0.5489], ["O", 0.1754, 0.8552, 0.6023], ["O", 0.0836, 0.8717, 0.7954], ["O", 0.0149, 0.2126, 0.8637], ["Hf", 0.7952, 0.4018, 0.8133], ["O", 0.6706, 0.5062, 0.6524], ["O", 0.0322, 0.2803, 0.7212], ["O", 0.5436, 0.0119, 0.9093], ["O", 0.0095, 0.3133, 0.9438], ["O", 0.5775, 0.7034, 0.7817], ["O", 0.1306, 0.8877, 0.6825], ["O", 0.2053, 0.5089, 0.576], ["Hf", 0.8509, 0.3873, 0.9221], ["Hf", 0.0182, 0.7313, 0.7702], ["O", 0.6829, 0.3757, 0.9314], ["O", 0.9608, 0.4087, 0.7985], ["O", 0.2334, 0.741, 0.5361], ["O", 0.7401, 0.577, 0.8072], ["Hf", 0.0591, 0.28, 0.5681], ["O", 0.9673, 0.7104, 0.7123], ["Hf", 0.4656, 0.0356, 0.6268], ["O", 0.6505, 0.2783, 0.6723], ["O", 0.5248, 0.6462, 0.6919], ["Hf", 0.6213, 0.5182, 0.5831], ["Hf", 0.1875, 0.5962, 0.7057], ["O", 0.9628, 0.016, 0.9007], ["N", 0.4672, 0.4615, 0.6005], ["O", 0.0402, 0.0485, 0.6278], ["Hf", 0.136, 0.3809, 0.9078], ["Hf", 0.8104, 0.6638, 0.8641], ["Hf", 0.3189, 0.1251, 0.7223], ["O", 0.2544, 0.9859, 0.758], ["Hf", 0.2715, 0.8502, 0.7172], ["O", 0.2166, 0.2888, 0.5417], ["O", 0.3396, 0.8761, 0.848], ["Hf", 0.423, 0.1167, 0.9049], ["O", 0.7408, 0.7842, 0.8281], ["O", 0.3334, 0.6892, 0.6044], ["O", 0.9365, 0.0502, 0.8041], ["N", 0.7633, 0.2337, 0.8174], ["Hf", 0.7992, 0.3105, 0.6429], ["O", 0.2322, 0.4735, 0.9406], ["Hf", 0.5857, 0.1424, 0.7152], ["O", 0.3867, 0.3941, 0.5094], ["Hf", 0.1826, 0.847, 0.8481], ["Hf", 0.7325, 0.7174, 0.7674], ["N", 0.4657, 0.0909, 0.7552], ["Hf", 0.688, 0.6697, 0.666], ["O", 0.1157, 0.6737, 0.6499], ["O", 0.8391, 0.4947, 0.9649], ["O", 0.3187, 0.0152, 0.5956], ["Hf", 0.8759, 0.9843, 0.7498], ["O", 0.3296, 0.7046, 0.6927], ["Hf", 0.6559, 0.444, 0.7141], ["N", 0.597, 0.5604, 0.5192], ["O", 0.1749, 0.736, 0.7439], ["O", 0.7942, 0.5461, 0.5662], ["O", 0.6363, 0.1372, 0.9827], ["O", 0.3237, 0.5336, 0.7437], ["O", 0.3804, 0.1079, 0.8442], ["O", 0.6943, 0.8278, 0.629], ["O", 0.5274, 0.1813, 0.5976], ["Hf", 0.5241, 0.6485, 0.9191], ["O", 0.2075, 0.4203, 0.8461], ["O", 0.3224, 0.0062, 0.9372], ["O", 0.4898, 0.4108, 0.6897], ["O", 0.0738, 0.5594, 0.7598], ["O", 0.9531, 0.7396, 0.8953], ["Hf", 0.4418, 0.6636, 0.7483], ["Hf", 0.4993, 0.3165, 0.6377], ["Hf", 0.3274, 0.846, 0.5766], ["O", 0.3998, 0.8271, 0.7592], ["N", 0.4128, 0.3221, 0.808], ["Hf", 0.3654, 0.8399, 0.915], ["Hf", 0.9961, 0.7951, 0.6616], ["N", 0.604, 0.6227, 0.9748], ["O", 0.8295, 0.4796, 0.8714], ["O", 0.9418, 0.6463, 0.8179], ["O", 0.8455, 0.679, 0.6405], ["Hf", 0.8662, 0.1387, 0.8518], ["O", 0.211, 0.1769, 0.7795], ["Hf", 0.415, 0.395, 0.7494], ["Hf", 0.2826, 0.2452, 0.829], ["O", 0.9359, 0.9302, 0.5235], ["O", 0.6926, 0.8034, 0.7112], ["O", 0.5921, 0.021, 0.6688], ["Hf", 0.4208, 0.9672, 0.7979], ["Hf", 0.5908, 0.2497, 0.8131], ["Hf", 0.6463, 0.883, 0.8658], ["O", 0.4102, 0.6092, 0.8135], ["O", 0.8644, 0.1757, 0.6649], ["O", 0.1099, 0.6455, 0.975], ["O", 0.2862, 0.503, 0.6613], ["O", 0.465, 0.2516, 0.9418], ["O", 0.7684, 0.9922, 0.9536], ["Hf", 0.592, 0.8231, 0.5814], ["O", 0.8713, 0.4141, 0.6781], ["Hf", 0.8619, 0.7049, 0.5796], ["Hf", 0.6842, 0.1125, 0.9207], ["O", 0.0933, 0.2817, 0.6303], ["Hf", 0.6506, 0.1293, 0.558], ["O", 0.8716, 0.8302, 0.7678], ["O", 0.2321, 0.2325, 0.8926], ["Hf", 0.2107, 0.3465, 0.6682], ["Hf", 0.0191, 0.1584, 0.6803], ["Hf", 0.3226, 0.4066, 0.5702], ["Hf", 0.8817, 0.8883, 0.9256], ["Hf", 0.4156, 0.5998, 0.6449], ["O", 0.8978, 0.3059, 0.5911], ["Hf", 0.1922, 0.994, 0.6381], ["O", 0.7557, 0.7971, 0.9052], ["O", 0.4566, 0.8604, 0.6168], ["O", 0.5749, 0.6641, 0.6105], ["O", 0.441, 0.7846, 0.9646], ["N", 0.4197, 0.8638, 0.5206], ["Hf", 0.9345, 0.0097, 0.5775], ["Hf", 0.5724, 0.5551, 0.826], ["Hf", 0.7262, 0.9302, 0.6763], ["O", 0.7875, 0.4035, 0.7502], ["Hf", 0.1601, 0.6631, 0.5866], ["O", 0.591, 0.0749, 0.5063], ["Hf", 0.5544, 0.365, 0.8988], ["O", 0.1271, 0.12, 0.9657], ["O", 0.9933, 0.4042, 0.5326], ["N", 0.1667, 0.6592, 0.848], ["O", 0.1875, 0.8188, 0.9099], ["O", 0.1932, 0.1403, 0.6777], ["Hf", 0.0892, 0.6626, 0.9096], ["O", 0.8387, 0.3888, 0.4809], ["O", 0.9488, 0.8365, 0.9751], ["O", 0.3036, 0.2974, 0.7182], ["O", 0.1025, 0.459, 0.6916], ["N", 0.4702, 0.5062, 0.8865], ["O", 0.7206, 0.7581, 0.5449], ["O", 0.8106, 0.2136, 0.9087], ["O", 0.5687, 0.202, 0.8763], ["O", 0.448, 0.1707, 0.6751], ["O", 0.5834, 0.9848, 0.5821], ["O", 0.0176, 0.0542, 0.7304], ["N", 0.6233, 0.3966, 0.8369], ["Hf", 0.3193, 0.5623, 0.8603], ["O", 0.6487, 0.624, 0.878], ["O", 0.6881, 0.3629, 0.5911], ["O", 0.566, 0.9425, 0.8167], ["Hf", 0.062, 0.5229, 0.8266], ["O", 0.7297, 0.5981, 0.7217], ["O", 0.8866, 0.9206, 0.6875], ["Hf", 0.1083, 0.0427, 0.79], ["O", 0.3348, 0.9797, 0.6789], ["O", 0.5437, 0.504, 0.7599], ["Hf", 0.822, 0.3888, 0.5461], ["O", 0.7476, 0.0209, 0.8715], ["O", 0.7295, 0.0419, 0.7303], ["N", 0.0371, 0.5063, 0.8918], ["O", 0.5184, 0.7991, 0.8887], ["O", 0.584, 0.2894, 0.7495], ["Hf", 0.0996, 0.1069, 0.8973], ["O", 0.3496, 0.6746, 0.9048], ["O", 0.0087, 0.6622, 0.5651], ["O", 0.7876, 0.0673, 0.5837], ["N", 0.158, 0.0181, 0.8501], ["O", 0.9273, 0.8519, 0.6046], ["Hf", 0.9673, 0.4219, 0.7303], ["O", 0.7349, 0.2486, 0.5254]]}, "definitions": "The barrier for holes is the channel's valence edge less the insulator's, and that for electrons is the insulator's conduction edge less the channel's. By our own rule, the glass's valence edge passes over one filled level for every 20 anions, which in oxides usually puts it 0.2 to 0.7 eV under the highest, and with nitrogen can put it further. Its conduction edge passes over up to as many empty levels that are spread over fewer than ten atoms.", "run_times": ["r²SCAN and HSE06 on the channel's crystal in our DFT code (8 atoms): 64 s on 16 vCPUs (AMD EPYC).", "melt, quench and vibrations of the glass with PET-MAD, 6 runs (99 atoms): 1,754 to 2,446 s each on 4 vCPUs (AMD EPYC).", "r²SCAN relaxation of the glass in our DFT code, 6 runs (99 atoms): 129 to 827 s each on 16 vCPUs (AMD EPYC, Intel Xeon).", "levels of the glass in our DFT code, once with HSE06 and twice with dielectric-dependent PBE0, 6 runs (99 atoms): 423 to 873 s each on 16 vCPUs (AMD EPYC, Intel Xeon).", "melt and quench of the insulator on the channel with PET-MAD, 10 runs (253 atoms): 480 to 1,538 s each on 16 vCPUs (AMD EPYC, Intel Xeon).", "r²SCAN relaxation of the stack in our DFT code, 10 runs (253 atoms): 360 to 1,052 s each on 16 vCPUs (AMD EPYC, Intel Xeon)."]}